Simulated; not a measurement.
{"formula": "Y2NiIr3", "space_group": "R-3m", "property": "optical response and colour of a metal", "method": {"name": "r²SCAN", "program": "dft", "known_error": "In our tests on 21 metals, its reflectance near 633 nm missed the measured one by 4 percentage points in the median, but by 19 to 28 in copper, TiN and AuAl₂, and in an earlier test by 38 in VN."}, "notes": ["The spectrum is that of independent particles, without local fields or spin–orbit coupling. The free electrons' damping isn't calculated, but taken as 0.1 eV. The transitions between bands are smeared by 0.1 eV, and their lifetimes, which would smooth peaks and dips, are left out.", "A reflectance is a flat surface's at normal incidence, and the colour is that of its mirror reflection in daylight. They and ε are means over polarisations. The film is free-standing and has that mean ε, and the sunlight is AM1.5G. The sphere is far smaller than the wavelength, and a value for a range is a mean over photon energy. The dip is the lowest clear local minimum from 390 to 750 nm, and its place is only rough.", "The lowest plasmon is taken as the first energy at which ε₁ rises through zero with an ε₂ under 2, or under 5 if that zero is sharp. The strongest peak of energy loss can lie far higher. Over 8 eV ε₁ often grazes zero, so the plasmon can be many eV wide, and another zero could have counted. Its energy hasn't been tested against measurement."], "values": {"unscreened_plasma_energy_of_free_electrons_eV": 3.59, "polarisation_of_plasmon_and_onset": "none, as they are those of the mean ε", "lowest_plasmon_eV": 13.66, "interband_onset_eV": null, "reflectance_percent": {"450 nm": 58, "550 nm": 57, "633 nm": 63, "650 nm": 65}, "permittivity_at_633_nm": {"ε1": -7.8, "ε2": 22}, "dip_in_reflectance": {"wavelength_nm": 570, "reflectance_percent": 56}, "interband_ε2": {"0.5 eV": 90, "0.75 eV": 69, "1 eV": 50, "1.25 eV": 41, "1.5 eV": 37, "2 eV": 21, "3 eV": 15, "5 eV": 7.9}, "plasmonic_quality_−ε1/ε2_at_633_nm": 0.35, "colour_CIELAB": {"L*": 81, "a*": 1, "b*": 0, "C*": 1}, "sunlight_absorbed_by_an_opaque_piece_percent": 36, "daylight_through_a_10_nm_film_percent": 19, "width_of_hyperbolic_range_eV": 0.0, "absorption_of_a_small_sphere_in_water_um2_per_um3": {"400 to 700 nm": 13, "700 to 1350 nm": 3.6}, "mean_interband_ε2_from_800_to_2500_nm": 55}, "structure": {"cell": {"a": 5.362, "c": 12.364}, "sites": [["Y", "6c", 0, 0, 0.374], ["Ni", "3a", 0, 0, 0], ["Ir", "9d", 0.5, 0, 0.5]], "relaxed_in": "r²SCAN", "starting_structure": "a calculated one from the Alexandria database"}, "ground_state": {"method": "r²SCAN", "program": "dft", "energy_above_hull_meV_per_atom": 0, "magnetic_order": "none"}, "notes_on_the_results": {"notes": ["The free electrons' plasma energy is 3.59 eV (3.5 across c and 3.7 along c). The mean ε₁ first rises through zero at 8.25 eV, but with an ε₂ of 3.3 that is too damped to count as a plasmon. With such a loss a zero counts only if its width is under a fifth of its energy, and this one's width is 1.94 eV. The lowest zero that is sharp, or has little loss, is the plasmon at 13.66 eV.", "The mean ε₂ of the transitions between bands is already over 1 at 0.3 eV, the lowest energy that is looked at, so no onset is given. A clear window, in which it stays under 1 just above the plasmon, is looked for only where the plasmon lies under 5 eV.", "At 633 nm, depending on the polarisation, it reflects 62% across c and 64% along c, a contrast of 2 points.", "The absorption of a small sphere of it in water has no strong, clear peak between 0.5 and 5 eV, but rises to 63 μm² per μm³ by 5 eV. The sphere's plasmon needs ε₁ near −3.5 and a small ε₂.", "From 0.83 eV to 1.53 eV, ε₁ is negative for one polarisation and positive for another, and that is the widest of several such stretches. But to count as hyperbolic it has to be larger in size than ε₂ in both, and no such range is 0.05 eV wide. Within that stretch it comes nearest at 1.00 eV, where ε is −12 + 54i across c and 7.7 + 47i along c."]}, "run_times": {"this_property": ["r²SCAN single point with independent-particle optics (6 atoms, 676 k-points, 338-point k-mesh for the optics, 108 bands, k·p interpolation between the k-points): 68 s on 4 vCPUs (AMD EPYC)."]}}